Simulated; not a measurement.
{"formula": "BaAs2O6", "space_group": "C2/c", "property": "quasiparticle band gap", "method": {"name": "G₀W₀ from r²SCAN, without phonons or spin–orbit coupling, but for the values that name the coupling", "program": "dft", "known_error": "In our tests on 25 oxides such as SnO₂, CaO and LaAlO₃, G₀W₀ from r²SCAN missed 12 measured band gaps by 0.4 eV on average, either way, and lay 0.3 above 13 edges of absorption."}, "notes": ["For the gap with spin–orbit coupling, each band edge is moved as the coupling moves it in r²SCAN.", "Excitons absorb light below this gap: by some tens of meV in a covalent semiconductor, by up to several tenths of an eV in an oxide, and by 1 to 4 eV where molecular ions or separate groups, such as NO₂⁻ or VO₄³⁻, hold them.", "The DFT code gives the quasiparticle levels, and our own scripts extrapolate them in plane waves and k-points and interpolate them onto a denser mesh of k-points.", "Coordinates of k are in the reciprocal axes of the conventional cell.", "The remaining notes are on the crystal's structure and ground state.", "A real form can lie above another if it is made at high pressure or temperature. DFT can also misrank two forms, as r²SCAN puts rutile above anatase, and hcp Co above bcc."], "caution": "Some of these results are doubtful; see the notes after them.", "values": {"band_gap_eV": 6.04, "gap_type": "direct, or nearly so", "valence_top_at": "Γ", "conduction_bottom_at": "Γ", "least_direct_gap_eV": 6.04, "numerical_error_eV": 0.07, "quasiparticle_weight_at_valence_top": 0.78, "quasiparticle_weight_at_conduction_bottom": 0.84, "gap_between_the_same_states_in_r²SCAN_eV": 3.85, "gap_between_the_same_states_with_bare_exchange_eV": 13.6, "band_gap_with_spin_orbit_eV": 6.05, "least_direct_gap_with_spin_orbit_eV": 6.05}, "structure": {"cell": {"a": 7.358, "b": 17.848, "c": 4.991, "beta": 128.47}, "sites": [["Ba", "4e", 0, 0.1442, 0.25], ["As", "4e", 0, 0.5344, 0.25], ["As", "4e", 0, 0.6878, 0.25], ["O", "8f", 0.1443, 0.2678, 0.6459], ["O", "8f", 0.1776, 0.4695, 0.6059], ["O", "8f", 0.1834, 0.3844, 0.0374]], "relaxed_in": "r²SCAN", "starting_structure": "a calculated one from the Materials Project"}, "ground_state": {"method": "r²SCAN", "program": "dft", "energy_above_hull_meV_per_atom": 10, "band_gap_eV": 3.85, "magnetic_order": "none"}, "notes_on_the_results": {"notes": ["Other k-points, in another valley or along a flat band, lie so near an edge in energy that whether the gap is direct is too close to tell. Taken at face value, the valence band is 0.02 eV lower at the zone-boundary point k = (0, 1, 0) than at Γ.", "On 24 k-points, with the screening and the empty bands cut off at 100 eV, G₀W₀'s gap is an unconverged 5.85 eV. Extrapolating the mesh, from 9 and 24 points, changes that by −0.01 eV. Extrapolating the basis, by runs with harder PAW files and cutoffs of up to 260 eV on a coarser mesh, and by a remainder that is fitted to higher cutoffs in small cells, changes it by +0.20 eV. The numerical error is about ±0.07 eV, mostly from the basis.", "Spin–orbit coupling changes r²SCAN's gap by under 0.02 eV.", "The remaining notes are on the crystal's structure and ground state.", "The crystal lies 10 meV per atom above another structure of this formula, one built by analogy with a form of SrAs₂O₆, in space group P6_3/mcm."]}, "run_times": {"this_property": ["G₀W₀@r²SCAN quasiparticle energies with their ground state, 4 runs (18 atoms): from 21 s (3 k-points, 659 bands, 100 eV screening cutoff) to 74 s (3 k-points, 1,311 bands, 165 eV screening cutoff) on 4 vCPUs (Intel Xeon), summing to 3.0 min.", "G₀W₀@r²SCAN quasiparticle energies with their ground state, 2 runs (18 atoms): 24 s (24 k-points, 659 bands, 100 eV screening cutoff) and 28 s (3 k-points, 2,519 bands, 260 eV screening cutoff) on 16 vCPUs (Intel Xeon).", "r²SCAN single point with band energies (18 atoms, 36 k-points, bands at 10 k-points): 18 s on 4 vCPUs (Intel Xeon).", "r²SCAN+SOC single point with band energies (18 atoms, 36 k-points, with a search for the band edges over many further k-points): 19 s on 16 vCPUs (Intel Xeon).", "Together these used 32 vCPU-minutes."]}}